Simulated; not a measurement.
{"formula": "CsYTe3O8", "space_group": "R-3", "property": "relaxed structure and ground state", "method": {"name": "rev-vdW-DF2", "program": "VASP 6.6.1", "in_general": "The crystal is relaxed with density functional theory in VASP, a plane-wave PAW code, using rev-vdW-DF2, a nonlocal van der Waals functional, with spin. DFT starts from a learned potential's guess (PET-MAD or PET-OMat) where that lies near the starting structure, and from the starting structure too where the guess goes far. A few collinear magnetic orders are tried wherever a moment survives, and the relaxation keeps the starting symmetry unless such an order lowers it. All this is at 0 K, for perfectly ordered crystals, without zero-point energy, spin–orbit coupling or a Hubbard U. VASP gives the energies, forces and stresses, and our own optimiser moves the atoms and the cell, with the stress corrected for the finite cutoff."}, "values": {"volume_Å3_per_atom": 17.4, "density_g_per_cm3": 5.38, "formation_energy_eV_per_atom": -1.816, "band_gap_eV": 3.34, "least_direct_gap_eV": 3.38, "magnetic_order": "none"}, "structure": {"cell": {"a": 7.346, "c": 29.036}, "sites": [["Cs", "6c", 0, 0, 0.1423], ["Y", "3a", 0, 0, 0], ["Y", "3b", 0, 0, 0.5], ["Te", "18f", 0.0019, 0.5028, 0.941], ["O", "6c", 0, 0, 0.2607], ["O", "6c", 0, 0, 0.3804], ["O", "18f", 0.0077, 0.2496, 0.9513], ["O", "18f", 0.0417, 0.5134, 0.1227]], "relaxed_in": "rev-vdW-DF2", "starting_structure": "a measured one from the Crystallography Open Database", "before_relaxation": {"space_group": "R-3", "cell": {"a": 7.377, "c": 28.933}, "sites": [["Cs", "6c", 0, 0, 0.1426], ["Y", "3a", 0, 0, 0], ["Y", "3b", 0, 0, 0.5], ["Te", "18f", 0.0017, 0.4951, 0.94], ["O", "6c", 0, 0, 0.2593], ["O", "6c", 0, 0, 0.3819], ["O", "18f", 0.0063, 0.2477, 0.9513], ["O", "18f", 0.0424, 0.5274, 0.1228]]}}, "measured": ["Measured at 298 K: a = 7.377 Å and c = 28.933 Å (Kim et al., Inorganic Chemistry, 2014; COD 4341956). The relaxed volume is 0.5% smaller. In the measured cell, the relaxed fractional coordinates put every atom within 0.11 Å of its measured place."], "notes_on_the_results": {"notes": ["Relaxed CsYTe₃O₈: space group R-3, 26 atoms in the primitive cell, 17.40 Å³ per atom, 5.38 g/cm³", "Neighbours: Cs has 13 O at 3.10 to 3.78 Å. Y1 has 6 O at 2.29 Å [YO₆ octahedron, angles 86 to 94°]. Y2 has 6 O at 2.25 Å [YO₆ octahedron]. Te has 4 O (2 at 1.87 to 1.90 and 2 at 2.15 to 2.16 Å, the nearest two 100° apart). O1 has 3 Te at 2.15 Å and 1 Cs at 3.44 Å. O2 has 3 Te at 2.16 Å. O3 has 1 Te at 1.90 Å, 1 Y at 2.29 Å and 1 Cs at 3.26 Å. O4 has 1 Te at 1.87 Å, 1 Y at 2.25 Å and 3 Cs (1 at 3.10, 1 at 3.67 and 1 at 3.78 Å).", "Formation energy: −1.816 eV per atom, from bcc Cs (space group Im-3m), hcp Y (space group P6_3/mmc), trigonal Te (space group P3_121) and O₂ molecules.", "Magnetism: no moments survive from a start with parallel spins.", "Band gap (rev-vdW-DF2): 3.34 eV, indirect, from a point near k = (0, 0.43, 0.5) to a point near k = (0.36, 0.28, 0.51). The least direct gap is 3.38 eV, at a point near k = (0.5, −0.18, 0.19). Here k is in the reciprocal axes of the conventional cell."]}, "run_times": {"this_calculation": ["VASP, rev-vdW-DF2 single point, 2 runs (26 atoms): 2.3 min (16 k-points, spin-polarised, light settings) and 3.2 min (49 k-points) on 32 vCPUs.", "The learned potential PET-OMat, finite-difference Hessian to precondition DFT's relaxation (26 atoms): 9 s on 4 vCPUs (Intel Xeon).", "VASP, rev-vdW-DF2 relaxation (26 atoms, 16 k-points, 4 steps): 3.2 min on 32 vCPUs (Intel Xeon).", "VASP, rev-vdW-DF2 single point with band energies (26 atoms, 25 k-points, bands at 148 k-points): 8.4 min on 32 vCPUs (AMD EPYC).", "Together these used 9.2 vCPU-hours."]}}